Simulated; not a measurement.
{"property": "how strain changes a hop's barrier", "host": "bixbyite Sc2O3", "formula": "Sc2O3", "defect": "an interstitial Ag", "symbol": "Ag_i", "method": "Plane-wave PAW DFT, in a supercell of 160 sites with one k-point away from Γ, Gaussian smearing of 0.01 eV and no symmetry, at 0 K and without vibrations, dispersion or spin–orbit coupling. The starts are the lowest form and the highest saddle of the lowest path for long-range travel that a search with elastic bands had found in r²SCAN, without strain and with an older build. r²SCAN relaxed the atoms to 0.005 eV/Å without strain, and to 0.01 at each strain of the series. The saddle, to twice those forces, came from a minimum-mode search that tested its curvature and order once but not its ends, and was mostly followed by relaxations across that mode and our own Newton steps along it. HSE06 and PBEsol each moved the atoms again, without strain. Each method has its own lattice and elastic constants, and its cutoff's middle is 570 eV in r²SCAN, 510 eV in HSE06 and 510 eV in PBEsol. Each relaxed cell was searched for lower electronic states. A strained one starts from the unstrained structure and magnetic order, so another form may come lower under strain. Dipoles come from the stress less the perfect supercell's, averaged over the defect's own symmetry. Charged formation energies have Kumagai and Oba's correction, with r²SCAN's static permittivity and its slope in the strain. Their dipoles take the band edge's own slope, in place of the program's estimated offset. A barrier is a plain difference of energies.", "known_error": "This kind missed its check against measurements. The main methods missed five measured migration volumes, all small, by 93% of their mean size on average. Only one was in a host with a gap, germanium, where r²SCAN has the right sign but over twice the size. No saddle's anisotropy was checked. A migration volume can depend on the supercell's size, mostly in oxides and Ge. In r²SCAN a larger supercell changed 13 of 77 migration volumes by over 10% and 0.5 Å³, with a median of 19% among those. Ten of them were among the 32 in oxides, and two among the five in Ge.", "definitions": "Strain and stress are positive in tension. The conventional cell's a lies along x and its b in the plane of x and y, and tensors are listed as xx, yy, zz, yz, xz and xy. The elastic dipole is minus the formation energy's slope in the strain, with the atoms' chemical potentials fixed. The relaxation volume is that energy's slope in the pressure, where 1 Å³ is 6.24 meV/GPa. It's the crystal's change of volume at a fixed number of sites. An atom's listed neighbours are only its nearest, and may leave out bonds that are over about a tenth longer. A charged defect's values depend on where its electrons go, and have the Fermi level tied to the valence band's top unless they name the conduction band. Where a strain splits either edge, dipoles and slopes take its mean. The barrier is the saddle's energy over the lowest form's, which needn't lie beside it, and leaves out the defect's formation. The migration dipole is the saddle's less the mean over the lowest form's orientations, and a positive migration volume means that pressure raises the barrier. Under biaxial strain the crystal is a film on the named plane with a free face, and under uniaxial stress a bar along the named direction with free sides, both by linear elasticity. Slopes are for the printed orientation under each equivalent plane or direction. The series takes at each sign the one that lowers the energy most, as if the defect could turn, and does so for the form and the saddle separately, so it gives the easiest copy of this hop, which needn't be enough for long-range travel. The barrier's slopes hold only while a strain splits the lowest form's orientations by less than kT.", "notes": ["Another form lay within 0.15 eV of the lowest, and could fall below it under strain.", "This charge needn't be the stable one at a given Fermi level."], "host_crystal": {"space_group": "Ia-3", "a_b_c_Å": {"r²SCAN": [9.834, 9.834, 9.834], "HSE06": [9.825, 9.825, 9.825], "PBEsol": [9.788, 9.788, 9.788]}, "volume_per_atom_Å3": {"r²SCAN": 11.89, "HSE06": 11.85, "PBEsol": 11.72}, "bulk_modulus_GPa": {"r²SCAN": 182, "HSE06": 182, "PBEsol": 179}, "elastic_constants_in_r²SCAN_GPa": {"C11": 288, "C12": 129, "C44": 93}, "band_gap_eV": {"r²SCAN": 4.44, "HSE06": 5.71, "PBEsol": 3.86}, "gap_under_pressure_meV_per_GPa": {"r²SCAN": 8.3, "HSE06": 8.1, "PBEsol": 6.1}}, "lowest_form": {"charge": 1, "net_spin_μB": 0, "structure_in_r²SCAN": {"point_group_within_0.1_Å": "3", "in_words": "One Ag lies between the sites, with 6 O at 2.29 to 2.34 Å and 4 Sc at 2.52 to 2.59 Å.", "nearest_atoms_Å": ["Ag 0.00 0.00 0.00", "O -0.02 2.25 0.47", "O 2.25 -0.47 0.02", "O -0.47 -0.02 -2.25", "O -0.04 0.06 2.34", "O 0.06 -2.34 0.04", "O -2.34 -0.04 -0.06", "Sc 1.61 1.24 1.50", "Sc 1.24 -1.50 -1.61", "Sc -1.50 1.61 -1.24", "Sc -1.49 -1.49 1.49"]}, "Bader_charges_and_volumes_in_r²SCAN": "Ag +0.56 e and 13.8 Å³; the perfect host's O -1.40 e and 14.1 Å³; the perfect host's Sc +2.10 e and 8.6 Å³", "elastic_dipole_eV": {"r²SCAN": [16.3, 16.3, 16.3, 1.3, 1.3, -1.3], "HSE06": [16.4, 16.4, 16.4, 1.2, 1.2, -1.2], "PBEsol": [15.8, 15.8, 15.8, 1.1, 1.1, -1.1]}, "relaxation_volume_Å3": {"r²SCAN": 14.3, "HSE06": 14.4, "PBEsol": 14.2}, "relaxation_volume_with_the_Fermi_level_at_the_conduction_band_Å3": {"r²SCAN": 15.6, "HSE06": 15.7, "PBEsol": 15.2}}, "saddle": {"charge": 1, "net_spin_μB": 0, "structure_in_r²SCAN": {"point_group_within_0.1_Å": "2", "in_words": "One Ag lies between the sites, with 2 O at 2.03 Å, 2 O at 2.25 Å and 6 Sc at 2.53 to 2.74 Å.", "nearest_atoms_Å": ["Ag 0.00 0.00 0.00", "O -1.09 1.22 -1.21", "O 1.08 1.22 1.21", "O 1.45 -1.24 -1.19", "O -1.45 -1.24 1.19", "Sc 0.00 -2.53 0.00", "Sc -0.05 -0.28 -2.65", "Sc -2.62 -0.25 -0.40", "Sc 2.62 -0.25 0.40", "Sc 0.05 -0.28 2.65", "Sc 0.00 2.74 0.00"]}, "Bader_charges_and_volumes_in_r²SCAN": "Ag +0.48 e and 14.2 Å³", "elastic_dipole_eV": {"r²SCAN": [19.9, 22.0, 20.0, 0.0, 5.0, 0.0], "HSE06": [19.9, 22.1, 20.2, 0.0, 5.2, 0.0], "PBEsol": [19.4, 21.1, 19.6, 0.0, 5.2, 0.0]}, "relaxation_volume_Å3": {"r²SCAN": 18.1, "HSE06": 18.2, "PBEsol": 17.9}, "relaxation_volume_with_the_Fermi_level_at_the_conduction_band_Å3": {"r²SCAN": 19.5, "HSE06": 19.5, "PBEsol": 18.9}}, "hop": {"largest_moves_between_its_ends": "Ag by (2.7, 0.0, -2.2) Å", "barrier_eV": {"r²SCAN": 1.28, "HSE06": 1.23, "PBEsol": 1.13}, "migration_dipole_eV": {"r²SCAN": [3.7, 5.7, 3.7, 0.0, 5.0, 0.0], "HSE06": [3.5, 5.7, 3.8, 0.0, 5.2, 0.0], "PBEsol": [3.6, 5.3, 3.7, 0.0, 5.2, 0.0]}, "migration_volume_Å3": {"r²SCAN": 3.8, "HSE06": 3.8, "PBEsol": 3.8}, "slopes_of_the_barrier": {"meV_per_%_of_biaxial_strain": {"(0 0 1)": {"r²SCAN": -60, "HSE06": -58, "PBEsol": -54}, "(0 1 0)": {"r²SCAN": -23, "HSE06": -23, "PBEsol": -25}, "(1 0 0)": {"r²SCAN": -62, "HSE06": -64, "PBEsol": -57}}, "meV_per_%_of_strain_under_uniaxial_stress": {"[1 1 0], [1 -1 0], [0 1 -1], [0 1 1]": {"r²SCAN": -23, "HSE06": -23, "PBEsol": -21}, "[1 0 -1]": {"r²SCAN": 53, "HSE06": 55, "PBEsol": 56}, "[1 0 1]": {"r²SCAN": -70, "HSE06": -73, "PBEsol": -74}}}, "classical_rates_with_an_assumed_prefactor_of_1e13_per_s": {"at_400_°C": {"log10_of_hops_per_s": {"r²SCAN": 3.5, "HSE06": 3.8, "PBEsol": 4.6}, "factor_at_1_GPa_of_pressure": {"r²SCAN": 0.66, "HSE06": 0.66, "PBEsol": 0.67}, "range_of_the_methods_in_decades": 1.1}}}, "agreement_of_the_methods": "Each of the defect's volumes and slopes has 3 methods. Of the 11 that aren't close to zero, they agree on every sign, and their range is a median 5% of the largest size.", "series_in_r²SCAN": {"hydrostatic_pressure": {"volume_change_%": [-1.5, 0.0, 1.5], "pressure_GPa": [2.83, 0.0, -2.64], "lowest_form": {"mean_distance_from_Ag_to_its_6_nearest_O_Å": [2.307, 2.319, 2.332]}, "saddle": {"mean_distance_from_Ag_to_its_4_nearest_O_Å": [2.129, 2.139, 2.148]}, "barrier_eV": [1.342, 1.275, 1.211]}, "biaxial_strain_on_(0 0 1)_unless_another_is_named": {"strain_%": [-2.0, -1.0, 0.0, 1.0, 2.0], "stress_GPa": [-6.42, -3.11, 0.0, 2.92, 5.64], "volume_change_per_unit_strain": 1.1, "lowest_form": {"mean_distance_from_Ag_to_its_6_nearest_O_Å": [2.302, 2.31, 2.319, 2.33, 2.341]}, "saddle": {"plane": ["(0 1 0)", "(0 1 0)", null, "(1 0 0)", "(1 0 0)"], "mean_distance_from_Ag_to_its_4_nearest_O_Å": [2.132, 2.135, 2.139, 2.148, 2.163]}, "barrier_eV": [1.307, 1.295, 1.275, 1.209, 1.132]}, "uniaxial_stress_along_[1 1 0]_unless_another_is_named": {"strain_%": [-1.0, 0.0, 1.0], "stress_GPa": [-2.34, 0.0, 2.25], "volume_change_per_unit_strain": 0.42, "lowest_form": {"direction": ["[1 1 0]", null, "[1 -1 0]"], "mean_distance_from_Ag_to_its_6_nearest_O_Å": [2.321, 2.319, 2.327]}, "saddle": {"direction": ["[1 0 -1]", null, "[1 0 1]"], "mean_distance_from_Ag_to_its_4_nearest_O_Å": [2.134, 2.139, 2.138]}, "barrier_eV": [1.238, 1.275, 1.222]}}, "run_times": ["r²SCAN relaxation and search for lower states of the perfect supercell, in the DFT code (160 atoms): 311 s on 8 vCPUs (AMD EPYC).", "r²SCAN relaxation and search for lower states, in the DFT code (161 atoms): 525 s on 8 vCPUs (AMD EPYC 9755).", "r²SCAN relaxations and searches for lower states under strain of the perfect supercell, in the DFT code, 8 runs (160 atoms): 551 to 1,122 s each on 8 vCPUs (AMD EPYC).", "r²SCAN relaxations and searches for lower states under strain, in the DFT code (161 atoms): 3,677 s on 8 vCPUs (AMD EPYC 9755).", "r²SCAN saddle search and search for lower states, in the DFT code (161 atoms): 1,314 s on 8 vCPUs (AMD EPYC 9755).", "r²SCAN saddle searches and searches for lower states under strain, in the DFT code (161 atoms): 4,828 s on 8 vCPUs (AMD EPYC 9755).", "HSE06 relaxation and search for lower states of the perfect supercell, in the DFT code (160 atoms): 33 s on one H200.", "HSE06 relaxation and search for lower states, in the DFT code (161 atoms): 38 s on one H100.", "HSE06 saddle search and search for lower states, in the DFT code (161 atoms): 39 s on one H100.", "PBEsol relaxation and search for lower states of the perfect supercell, in the DFT code (160 atoms): 114 s on 8 vCPUs (AMD EPYC).", "PBEsol relaxation and search for lower states, in the DFT code (161 atoms): 171 s on 8 vCPUs (AMD EPYC 9755).", "PBEsol saddle search and search for lower states, in the DFT code (161 atoms): 165 s on 8 vCPUs (AMD EPYC 9755)."]}